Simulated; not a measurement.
{"formula": "Ba2Fe6O11", "space_group": "Pnnm", "property": "a calculation that gave no result", "of": {"calculation": "magnetocrystalline anisotropy", "settings": {"functional": "r2SCAN", "self-consistent": false}}, "method": {"name": "magnetocrystalline anisotropy, for the crystal as relaxed in r²SCAN+U (U = 2.5 eV on Fe)", "program": "dft"}, "notes": ["The remaining notes are on the crystal's structure and ground state.", "In our tests on oxides, the gap in r²SCAN with a U missed measured ones by 0.5 eV on average, and was about as often too wide as too narrow.", "r²SCAN+U can choose the wrong magnetic order, or give one to a crystal that really has none."], "caution": "The crystal's structure or ground state is in some doubt; see the notes after the results.", "structure": {"cell": {"a": 5.193, "b": 23.08, "c": 8.928}, "sites": [["Ba", "4g", -0.0318, 0.1541, 0], ["Ba", "4g", 0.3891, 0.3598, 0], ["Fe", "2a", 0, 0, 0], ["Fe", "2c", 0, 0.5, 0], ["Fe", "4e", 0, 0, 0.3317], ["Fe", "8h", 0.0082, 0.5735, 0.3222], ["Fe", "8h", 0.1145, 0.7142, 0.2062], ["O", "4g", 0.0621, 0.7038, 0], ["O", "4g", 0.3232, 0.9454, 0], ["O", "4g", 0.33, 0.545, 0], ["O", "8h", 0.0115, 0.3463, 0.3202], ["O", "8h", 0.0291, 0.2144, 0.2621], ["O", "8h", 0.1457, 0.0504, 0.1632], ["O", "8h", 0.1797, 0.4513, 0.1579]], "relaxed_in": "r²SCAN+U (U = 2.5 eV on Fe)", "starting_structure": "a measured one from the Crystallography Open Database"}, "ground_state": {"method": "r²SCAN+U", "program": "dft", "energy_above_hull_meV_per_atom": 10, "magnetic_order": "antiferromagnetic"}, "notes_on_the_results": {"notes": ["The anisotropy is not settled, since the spins' response to spin–orbit coupling comes out unstable. An unstable response may be the method's fault, or the calculated collinear order may be no minimum.", "The remaining notes are on the crystal's structure and ground state.", "The crystal's relaxation moved far from the starting structure.", "A non-collinear magnetic order, of which none was calculated, is likely to be lower.", "In its magnetic order, a distortion shifts atoms by up to 0.03 Å, which is averaged out in the structure that is given."]}, "run_times": {"this_calculation": ["r²SCAN single point with force-theorem magnetic anisotropy, stopped by an error, 2 runs (76 atoms, 15 k-points, spin-polarised): 13 to 16 min each on 16 vCPUs (AMD EPYC).", "r²SCAN single point with force-theorem magnetic anisotropy, stopped by an error (76 atoms, 15 k-points, spin-polarised): 15 min on 32 vCPUs (AMD EPYC).", "Together these used 16 vCPU-hours."]}}